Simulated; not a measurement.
{"formula": "La6Pt13Zn4", "space_group": "Im-3m", "property": "orbital make-up of the electronic states", "method": {"name": "r²SCAN, with Löwdin's projections of the states", "program": "our DFT code", "known_error": "In our tests on 61 crystals, our DFT code and VASP agreed within 0.05 eV on a centre and 1 point on a share nine times in ten, but another choice of orbitals often changes a share by 10 to 60% of itself, and typically moves a centre by 0.1 eV, or by 0.3 for an early metal's d and 0.7 for a metal's p."}, "notes": ["Our DFT code projects the states on free atoms' orbitals, made orthogonal by Löwdin's method, and our own script averages over energy, so counts and shares are approximate.", "A shell's centre is the mean energy of the middle 80% of its filled states, over all its element's atoms, and its marks are the means around their 10% and 90% points. Its count includes its share of the bonds, so a formally empty shell has one too.", "In our tests against measurement (in arXiv:1505.05245 and arXiv:2007.11150), r²SCAN put the d states of Zn and Cd 1.6 to 3.2 eV too high.", "Energies are from the Fermi level, and states are counted down to −12 eV, or −17 for La 5d and Zn 3d. A shell may have gaps between its marks, so its centre is a mean and needn't be a level. Weight in a distant band can pull a mark far out, and the centre too.", "Densities of states are of both spins, and are converged to about 5%, except beside narrow peaks and in dips. Those at the Fermi level are averaged over about 0.1 eV, so beside a steep edge they take in its tail.", "The rest of the states lies in shells that aren't named, such as most elements' outer s, or in no orbital, as between the atoms. Most metals' empty p shells aren't projected on, so their neighbours' counts and shares take in part of that weight.", "The d shell of La is wide enough to take in part of the neighbours' states, so its weight in the filled states and at the Fermi level can be too high.", "The f shell of La is empty in the free atom, so its count is mixed in from other states, and its weight in the filled states and at the Fermi level depends much on the projection.", "These states are calculated without spin–orbit coupling, which would split Pt 5d."], "structure": {"cell": {"a": 9.721}, "sites": [["La", "12e", 0.3036, 0, 0], ["Pt", "2a", 0, 0, 0], ["Pt", "24h", 0, 0.3243, 0.3243], ["Zn", "8c", 0.25, 0.25, 0.25]], "relaxed_in": "r²SCAN", "starting_structure": "a guess, made by putting other elements into another crystal's structure, and relaxing or resizing it with learned potentials"}, "values": {"filled_shells": {"La 5d": {"electrons_per_atom": 2.2, "centre_eV": -3.23, "lower_mark_eV": -5.8, "upper_mark_eV": -0.5}, "La 4f": {"electrons_per_atom": 0.2, "centre_eV": -2.73, "lower_mark_eV": -4.6, "upper_mark_eV": -0.6}, "Pt 5d": {"electrons_per_atom": 9.0, "centre_eV": -3.25, "lower_mark_eV": -5.0, "upper_mark_eV": -1.6}, "Zn 3d": {"electrons_per_atom": 10.0, "centre_eV": -7.32, "lower_mark_eV": -7.6, "upper_mark_eV": -6.6}}, "states_at_the_fermi_level_per_eV_per_atom": 0.43, "mean_states_per_eV_per_atom_in_ranges_from_the_fermi_level": {"−1.5 to 0 eV": 0.41, "−0.3 to 0 eV": 0.39, "0 to 0.3 eV": 0.31, "0 to 1.5 eV": 0.55}, "shares_at_the_fermi_level_percent": {"La 5d": 37, "Pt 5d": 24, "La 4f": 3, "the rest": 35}, "states_at_the_fermi_level_per_eV_per_atom_of_its_element": {"La 5d": 0.61, "La 4f": 0.05, "Pt 5d": 0.18, "Zn 3d": 0.008}}, "ground_state": {"method": "r²SCAN", "program": "our DFT code", "energy_above_hull_meV_per_atom": 0, "magnetic_order": "none"}, "notes_on_the_results": {"notes": ["Within 1.5 eV of the Fermi level the density of states, per eV and atom and averaged over about 0.1 eV, is highest (1.03) at +1.10 eV. Within 1.5 eV of the Fermi level it is lowest (0.20) at −0.65 eV."]}, "run_times": {"this_property": ["Our DFT code, r²SCAN single point with density of states (23 atoms, 5×5×5 k-mesh, 10×10×10 k-mesh for the density of states): 71 s on 16 vCPUs (Intel Xeon)."]}}